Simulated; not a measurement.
{"formula": "Ba2AuIn5", "space_group": "Cmcm", "property": "Mössbauer parameters", "of": {"nucleus": "197Au"}, "method": {"name": "r²SCAN", "program": "dft", "known_error": "Those of linear gold(I) were 11 to 38% too small, and those of square-planar gold(III) up to 1.9 mm/s off, most of all where the measured one is near zero."}, "notes": ["Spin–orbit coupling is left out, which can move the gradients at and beside Au and In. In our tests it moved some heavy elements' by next to nothing, and Bi's in Bi₂Se₃ by over half.", "The line was fitted to shifts from −1.47 to +2.45 mm/s, so one outside that range may be further off."], "values": {"sites": {"Au": {"isomer_shift_mm_per_s": null, "quadrupole_splitting_mm_per_s": 3.87, "Vzz_1e21_V_per_m2": 36.3, "asymmetry": 0.16, "Vzz_axis": "along a"}}}, "structure": {"cell": {"a": 4.986, "b": 18.821, "c": 10.268}, "sites": [["Ba", "4a", 0, 0, 0], ["Ba", "4c", 0, 0.2001, 0.25], ["Au", "4c", 0, 0.5597, 0.25], ["In", "4c", 0, 0.4133, 0.25], ["In", "8f", 0, 0.1883, 0.6056], ["In", "8f", 0, 0.3546, 0.5274]], "relaxed_in": "r²SCAN", "starting_structure": "a calculated one from the Alexandria database"}, "ground_state": {"method": "r²SCAN", "program": "dft", "energy_above_hull_meV_per_atom": 49, "magnetic_order": "none"}, "notes_on_the_results": {"notes": ["The parameters are for atoms at rest. Velocities are for the γ ray of 77.3 keV. The splitting has the sign of eQVzz, for the ground level's tabulated quadrupole moment Q of +547 mb (Stone, IAEA, INDC(NDS)-0833, 2021).", "At Au the isomer shift comes out as +3.90 mm/s.", "By Löwdin's projections in the DFT code, Au's d orbitals hold 9.69 electrons, and dxy + dx²−y² − (dxz + dyz)/2 − dz² is −0.04, with z along the axis of Vzz. These counts move charge from anions to cations, so they compare only between sites with like neighbours, and to about 0.03 electron. A positive imbalance makes Vzz more positive, but uneven p orbitals, which aren't counted, often outweigh it.", "The isomer shift is against a source in Pt, from the density at the nucleus by a straight line that is fitted to the measured shifts of 12 sites. It misses those by nearly a fifth of their range, so the shift isn't given as a value."]}, "run_times": {"this_property": ["r²SCAN single point with electric field gradients (16 atoms, 400 k-points): 3.1 min on 4 vCPUs (Intel Xeon).", "r²SCAN single point with electric field gradients on a coarser k-mesh as a check (16 atoms, 192 k-points): 59 s on 4 vCPUs (Intel Xeon).", "r²SCAN single point (16 atoms, 192 k-points): 23 s on 16 vCPUs (AMD EPYC).", "Together these used 23 vCPU-minutes."]}}